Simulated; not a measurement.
{"formula": "LaBiO2S", "space_group": "P2_1/m", "property": "Bader charges", "method": {"name": "r²SCAN, with Bader's analysis of the density", "program": "our DFT code", "known_error": "In our tests on over 100 crystals, our DFT code's and VASP's mean charges of an element differed by 0.01 e in the median, and by about 0.3 e at most, in perchlorates, where our DFT code's match a calculation with all the electrons."}, "notes": ["Sites are numbered by element in the order of the structure's list, and are given only where an element's atoms differ by 0.05 e or more.", "A Bader charge is not an oxidation state: in a salt it's usually smaller, and in an alloy it also counts how the atoms share the space.", "Our own script averages the atoms' charges, and gives any maximum of the density on a bond between two like atoms of a non-metal or metalloid to those atoms.", "The values leave out spin–orbit coupling.", "The remaining notes are on the crystal's structure and ground state.", "Without spin–orbit coupling, the gap in r²SCAN of a compound of Pb, Bi or Po can be far wider than the real one, as it is in PbTe and Bi₂Te₃.", "With spin–orbit coupling a gap in r²SCAN is usually too narrow, so it needn't be nearer the real one than the gap without."], "structure": {"cell": {"a": 6.617, "b": 4.132, "c": 7.788, "beta": 106.93}, "sites": [["La", "2e", 0.2023, 0.25, 0.4309], ["Bi", "2e", 0.1867, 0.25, 0.919], ["O", "2e", 0.9801, 0.25, 0.1033], ["O", "2e", 0.9846, 0.25, 0.6383], ["S", "2e", 0.5616, 0.25, 0.2874]], "relaxed_in": "r²SCAN", "starting_structure": "a calculated one from the Alexandria database"}, "values": {"mean_charges_e": {"La": 2.07, "Bi": 1.83, "O": -1.3, "S": -1.31}, "charges_of_unlike_sites_e": {"O1": -1.27, "O2": -1.33}, "mean_basin_volumes_Å3": {"La": 19.6, "Bi": 21.4, "O": 13.8, "S": 33.2}}, "ground_state": {"method": "r²SCAN", "program": "our DFT code", "energy_above_hull_meV_per_atom": 43, "magnetic_order": "none"}, "run_times": {"this_property": ["Our DFT code, r²SCAN single point with Bader charges (10 atoms, 200 k-points): 22 s on 4 vCPUs (AMD EPYC)."]}}